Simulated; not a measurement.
{"formula": "YCo3B2", "space_group": "P6/mmm", "property": "sound speeds, the Debye temperature, and rough estimates of the thermal conductivity", "method": {"name": "Christoffel's equation for sound, starting from the crystal as relaxed in vdW-DF2", "program": "VASP 6.6.1", "run_in": "vdW-DF2", "by_quantity": ["Debye temperature, longitudinal speed of sound, transverse speed of sound: vdW-DF2, from the elastic constants"], "in_general": "The elastic constants, from strained cells in the ground state's own method, give the speeds and the Debye temperature. Cahill's model gives the conductivity of a glass, and Slack's formula a rough one for the crystal, with no scattering calculated and the anharmonicity guessed from Poisson's ratio. In our test on 51 measured crystals, with r²SCAN's elastic constants, Slack's was typically off by a factor of 2.6, either way. The ground state's own program gives the stresses. Our own scripts fit the elastic constants to them, and apply the published formulas."}, "structure": {"cell": {"a": 5.096, "c": 3.074}, "sites": [["Y", "1a", 0, 0, 0], ["Co", "3g", 0.5, 0, 0.5], ["B", "2c", "1/3", "2/3", 0]], "relaxed_in": "vdW-DF2", "starting_structure": "a measured one from the Crystallography Open Database"}, "values": {"longitudinal_sound_speed_of_a_polycrystal_in_km/s": 6.81, "shear_sound_speed_of_a_polycrystal_in_km/s": 3.9, "Debye_mean_of_the_sound_speeds_in_km/s": 4.32, "highest_sound_speed_in_any_direction_in_km/s": 6.93, "lowest_sound_speed_in_any_direction_in_km/s": 3.62, "acoustic_impedance_of_a_polycrystal_in_MRayl": 47.0, "Debye_temperature_from_the_elastic_constants_in_K": 570, "least_lattice_thermal_conductivity_at_300_K_by_Cahill's_model_in_W/(m_K)": 1.29, "lattice_thermal_conductivity_at_300_K_by_Slack's_formula_in_W/(m_K)": null}, "notes_on_the_results": {"notes": ["Sound, from the elastic constants by VASP's vdW-DF2: in a polycrystal 6.81 km/s lengthwise and 3.90 in shear, from a bulk modulus of 180 GPa, a shear modulus of 105 GPa and a density of 6.90 g/cm³. Its acoustic impedance is 47.0 MRayl.", "The three waves' speeds in km/s are 6.93, 4.19 and 3.87 along a; 6.38, 3.87 and 3.87 along c. Over all directions they range from 3.62 to 6.93.", "Debye temperature: 570 K, from a mean speed of 4.32 km/s, which is over the single crystal's directions and weights the slowest waves most.", "Cahill's model gives 1.29 W/(m K) at 300 K for the conductivity that its lattice would have as a glass, which is roughly the least that it could have.", "In vdW-DF2 it is a metal, whose electrons carry and scatter heat, so Slack's estimate is left out."]}, "run_times": {"this_calculation": ["The learned potential PET-OMat, finite-difference Hessian to precondition DFT's relaxation, 4 runs (6 atoms): 1 to 7 s each on 4 vCPUs (Intel Xeon), summing to 16 s.", "VASP, vdW-DF2 relaxation in a fixed cell for the elastic constants, 4 runs (6 atoms, 3,718 k-points): from 2.5 min (1 step) to 18 min (2 steps) on 16 vCPUs (AMD EPYC), summing to 39 min.", "Together these used 10 vCPU-hours."]}}